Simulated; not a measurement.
{"formula": "NbVO4", "space_group": "C2", "property": "relaxed structure and formation energy", "method": {"name": "r²SCAN+U (U = 1 eV on V)", "program": "dft", "known_error": "On oxides and halides with a U in our tests, it missed measured formation enthalpies by 0.03 eV per atom and volumes by 1% on average. Its competing phases and elements may have used one too. Put on one zero, their energies agreed within 0.13 meV per atom in nine of ten, but about one magnetic run in fifty ended in another state."}, "notes": ["A learned potential took the relaxation's first steps, and DFT finished it. No distortion of lower symmetry was looked for, except any that an order of spins or orbitals brings, so the crystal may be unstable against one.", "The hull is built from a list of measured and predicted phases of these elements, in the same method. Most of those were relaxed by a learned potential and then loosely by DFT, which in a few left the potential's cell as it was.", "The energies of the metals with a U, and of O₂, F₂ and Cl₂, each have a shift that is fitted to measured formation enthalpies.", "A label such as O1 counts that element's sites, in the structure's order.", "The formation energy is relative to bcc Nb, V's fitted energy and O₂'s fitted energy.", "In our tests on oxides, the gap in r²SCAN with a U missed measured ones by 0.5 eV on average, and was about as often too wide as too narrow.", "r²SCAN+U can choose the wrong magnetic order, or give one to a crystal that really has none."], "caution": "Some of these results are doubtful; see the notes after them.", "values": {"formation_energy_eV_per_atom": -2.772, "energy_above_hull_meV_per_atom": 62, "band_gap_eV": 0.11, "gap_is_direct": false, "least_direct_gap_eV": 0.16, "density_g_per_cm3": 4.7, "volume_Å3_per_atom": 12.23, "magnetic_order": "ferromagnetic", "kind_of_order_is_decided_in_this_method": true, "net_moment_μB_per_formula_unit": 2.0, "dimensions_of_bonding": 3, "is_polar": true, "nearest_neighbours_Å": {"Nb–O": 1.93, "V–O": 1.97}, "neighbours": {"Nb": "6 O (2 at 1.93, 2 at 1.99 and 2 at 2.03 Å) [NbO₆ octahedron, angles 79 to 101°]", "V": "6 O (2 at 1.97, 2 at 2.02 and 2 at 2.08 Å)", "O1": "2 V at 1.97 and 2.02 Å and 1 Nb at 1.99 Å", "O2": "2 Nb at 1.93 and 2.03 Å and 1 V at 2.08 Å"}, "shortest_distances_of_other_pairs_Å": {"Nb–V": 3.07, "Nb–Nb": 3.9, "V–V": 3.9}, "lowest_mixture_of_other_formulas": [{"formula": "Nb2O5", "space_group": "C2/c", "share_of_atoms": 0.583, "formation_energy_eV_per_atom": -2.995, "structure_is_from": "the Materials Project"}, {"formula": "V2O3", "space_group": "C2/c", "share_of_atoms": 0.417, "formation_energy_eV_per_atom": -2.517, "structure_is_from": "the Materials Project"}], "energy_above_that_mixture_meV_per_atom": 23}, "structure": {"cell": {"a": 5.52, "b": 5.501, "c": 5.537, "beta": 119.15}, "sites": [["Nb", "2a", 0, 0, 0], ["V", "2b", 0, 0.2732, 0.5], ["O", "4c", 0.201, 0.0113, 0.4116], ["O", "4c", 0.2107, 0.2679, 0.9296]], "relaxed_in": "r²SCAN+U (U = 1 eV on V)", "before_relaxation": {"source": "a calculated one from the Materials Project", "space_group": "C2", "cell": {"a": 5.607, "b": 5.593, "c": 5.636, "beta": 119.04}, "sites": [["Nb", "2a", 0, 0, 0], ["V", "2b", 0, 0.2751, 0.5], ["O", "4c", 0.1997, 0.0155, 0.4088], ["O", "4c", 0.21, 0.2699, 0.9274]]}}, "notes_on_the_results": {"notes": ["Through its 6 O, Nb shares edges with 4 V, and corners with 4 Nb (Nb–O–Nb 160°). Through its 6 O, V shares edges with 4 Nb, and corners with 4 V (V–O–V 155°).", "The crystal lies 62 meV per atom above another structure of this formula, one from OQMD in space group C2/m. That structure has a formation energy of −2.834 eV per atom and 12.8 Å³ per atom, and is listed with 12 atoms in its primitive cell. On its own mesh of k-points, that structure's gap is 1.5 eV in r²SCAN+U (a full calculation may find another magnetic order, and a gap that differs by about 1 eV).", "Occupations of the d shells' natural orbitals, out of 1 for each spin, with U = 1 eV on V: V, majority 0.97, 0.96, 0.28, 0.22, 0.17 and minority 0.21, 0.19, 0.10, 0.07 × 2.", "The electrons with a U may settle in several states, and this is the lowest that a search found in this cell.", "The band gap is indirect, from Γ to the zone-boundary point k = (0, 0, 0.5). Both edges of the gap belong to the majority spin. The least direct gap within one spin lies at Γ. Here k is in the reciprocal axes of the conventional cell."]}, "run_times": {"relaxation_and_ground_state": ["The learned potential PET-OMat, first guess at the structure, which DFT may not use (6 atoms): 12 s on 4 vCPUs (AMD EPYC).", "r²SCAN+U single point, 14 runs: from 8 s (6 atoms, 192 k-points, light settings) to 28 s (6 atoms, 512 k-points, spin-polarised) on 4 vCPUs (AMD EPYC), summing to 3.7 min.", "r²SCAN+U single point, 4 runs (spin-polarised, light settings): from 9 s (12 atoms, 96 k-points) to 25 s (24 atoms, 48 k-points) on 16 vCPUs (AMD EPYC), summing to 62 s.", "r²SCAN+U search for the lowest filling of the orbitals, 2 runs (6 atoms, 45 k-points, spin-polarised, light settings): 9 to 26 s each on 4 vCPUs (AMD EPYC).", "r²SCAN+U relaxation, 4 runs (spin-polarised): from 16 s (6 atoms, 512 k-points, 2 steps) to 30 s (6 atoms, 512 k-points, 9 steps) on 16 vCPUs (AMD EPYC), summing to 84 s.", "r²SCAN+U single point with band energies (6 atoms, 576 k-points, bands at 462 k-points, spin-polarised): 20 s on 16 vCPUs (AMD EPYC).", "r²SCAN+U single point with band energies (6 atoms, 576 k-points, bands at 11 k-points, spin-polarised): 29 s on 4 vCPUs (AMD EPYC).", "Together these used 64 vCPU-minutes."]}}